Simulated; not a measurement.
{"formula": "Rb2PbCl6", "space_group": "Fm-3m", "property": "dielectric response", "method": {"name": "r²SCAN perturbation theory for the field, and r²SCAN+rVV10 finite displacements for the vibrations, at 0 K", "program": "dft", "known_error": "In our tests of r²SCAN on salts of Pb or Bi, without spin–orbit coupling, the static permittivity was typically 17% from the measured one and up to 68% (12 crystals), and no electronic permittivity under 10 was compared with a measurement."}, "notes": ["The indices and the reflectance, at normal incidence, hold well below the gap and above the vibrations, and the polarisability is by Clausius and Mossotti's relation.", "Tensors have x along a and y in the plane of a and b, and a Born tensor is that of the atom at its site's listed position, with a row for each direction of the field.", "The listed frequencies are harmonic, at Γ and transverse, with each degenerate set given once. Stability away from Γ wasn't calculated.", "The remaining notes are on the crystal's structure and ground state.", "The gap of a halide in r²SCAN+rVV10 is typically 25 to 35% too narrow, by our tests."], "caution": "Some of these results are doubtful; see the notes after them.", "values": {"static_permittivity": 6.64, "electronic_permittivity": 3.17, "ionic_permittivity": 3.46, "refractive_index": 1.78, "principal_refractive_indices": [1.781, 1.781, 1.781], "birefringence": 0.0, "reflectance_below_the_gap": 0.079, "electronic_polarisability_Å3_per_formula_unit": 26.1, "static_permittivity_tensor": [[6.64, 0, 0], [0, 6.64, 0], [0, 0, 6.64]], "electronic_permittivity_tensor": [[3.17, 0, 0], [0, 3.17, 0], [0, 0, 3.17]], "born_charges_e": [{"site": "Rb", "mean": 1.25}, {"site": "Pb", "mean": 3.44}, {"site": "Cl", "mean": -0.99, "tensor": [[-1.5, 0, 0], [0, -0.74, 0], [0, 0, -0.74]]}], "infrared_active_frequencies_cm-1": [59, 133, 274], "permittivity_that_each_adds": [2.08, 1.0, 0.38], "other_optical_frequencies_cm-1": [18, 56, 98, 149, 226, 287], "highest_polar_longitudinal_frequency_cm-1": 292}, "structure": {"cell": {"a": 10.131}, "sites": [["Rb", "8c", 0.25, 0.25, 0.25], ["Pb", "4a", 0, 0, 0], ["Cl", "24e", 0.2499, 0, 0]], "relaxed_in": "r²SCAN+rVV10", "starting_structure": "a measured one from the Crystallography Open Database"}, "ground_state": {"method": "r²SCAN+rVV10", "program": "dft", "energy_above_hull_meV_per_atom": 0, "magnetic_order": "none"}, "notes_on_the_results": {"notes": ["The least direct gap is only 1.46 eV in r²SCAN+rVV10, whose gaps are usually too narrow, and spin–orbit coupling is left out, so the electronic permittivity and the figures that follow from it may be far off.", "Of the 3.46 that the ions add to the mean permittivity, 2.08 comes from the vibration at 59 cm⁻¹ (kinetic energy 70% Rb, 19% Pb and 11% Cl), 1.00 from that at 133 cm⁻¹ (71% Cl and 28% Pb) and 0.38 from that at 274 cm⁻¹ (82% Cl and 18% Pb). The polar vibrations' mean frequency, weighted by what each adds and taken over inverse squares, is 72 cm⁻¹.", "The lowest optical vibration's kinetic energy is 100% Cl, and the highest one's 100% Cl.", "The lowest frequency is too near zero to tell whether the crystal would distort, since for such a vibration a real one under 20 cm⁻¹ can't be told from an imaginary one.", "The structure's symmetry forbids piezoelectricity."]}, "run_times": {"this_property": ["r²SCAN+rVV10 finite-difference Γ-point phonons with their ground state (9 atoms, 5×5×5 k-mesh): 24 s on 16 vCPUs (Intel Xeon).", "r²SCAN DFPT permittivity and Born charges with their ground state (9 atoms, 5×5×5 k-mesh, further k-points of its own for the field's response): 11 s on 16 vCPUs (AMD EPYC).", "Together these used 9.3 vCPU-minutes."]}}